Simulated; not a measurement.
{"formula": "BN", "space_group": "F-43m", "property": "the optical frequencies, with the atoms that move in each", "method": {"name": "lattice dynamics at Γ, starting from the crystal as relaxed in r²SCAN-L", "program": "VASP 6.6.1", "run_in": "r²SCAN-L", "as_run": ["VASP calculated the vibrations at Γ from displacements in r²SCAN-L, for the relaxed crystal."], "in_general": "The harmonic frequencies at the zone centre of the primitive cell are calculated in the ground state's own method and magnetic order, for a metal or an insulator. They leave out the longitudinal shift, anharmonicity and the rest of the zone, so they can't show that a crystal is stable. Against 15 or more crystals' measurements, r²SCAN's and HSE06's highest frequency was typically 2 or 3% off, more if soft. Our DFT code gives the force constants, or VASP the forces on displaced atoms, from which our own scripts take them. The scripts impose the crystal's symmetry and the acoustic sum rule, and find the modes."}, "notes": ["VASP calculated the vibrations at Γ from displacements in r²SCAN-L, for the relaxed crystal."], "structure": {"cell": {"a": 3.619}, "sites": [["B", "4a", 0, 0, 0], ["N", "4c", 0.25, 0.25, 0.25]], "relaxed_in": "r²SCAN-L", "starting_structure": "a measured one from the Crystallography Open Database"}, "values": {"lowest_optical_vibration_at_Γ_in_cm⁻¹": 1018, "highest_vibration_at_Γ_without_the_longitudinal_shift_in_cm⁻¹": 1018}, "notes_on_the_results": {"notes": ["Optical vibrations at Γ in cm⁻¹: 1018 (×3). Its kinetic energy is 56% B and 44% N. In a polar crystal these are the transverse frequencies.", "Each element's frequency in cm⁻¹, if one of its atoms moved in every primitive cell, all in step, with the other atoms held, as a root mean square over sites and directions: B 764 and N 672. That leaves out the forces between an atom and its own copies, the nearest 2.6 Å away, so an atom that moved alone could be far faster. The root mean square of all the frequencies at Γ, with the three acoustic ones as zero, is 720 cm⁻¹."]}, "run_times": {"this_calculation": ["VASP, r²SCAN-L forces in one displaced cell for Γ phonons, 2 runs (2 atoms, 9×9×9 k-mesh): 11 to 16 s each on 16 vCPUs (AMD EPYC)."]}}